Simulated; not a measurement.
{"formula": "NaHoSe2", "space_group": "R-3m", "property": "Seebeck coefficient against doping and temperature", "of": {"carriers": "electrons"}, "method": {"name": "Boltzmann equation at a constant relaxation time, on HSE06's bands without spin–orbit coupling, as our own script fitted them to its levels and r²SCAN's", "program": "Our DFT code and BoltzTraP2 26.3.1", "known_error": "In our only tests with gaps over 1 eV in r²SCAN, on three oxides and TiCoSb, whose gaps reach 2.2 eV, it fell short of all 14 measured coefficients, typically by a third. Those tests were with spin–orbit coupling."}, "notes": ["BoltzTraP2 interpolated the bands from 271 k-points that symmetry leaves distinct, and misses further points near the edges by about 3 meV.", "Each mass is that of one parabolic band with as many electrons and the same conductivity or Seebeck coefficient.", "The values without an axis are for grains of all orientations side by side.", "While one sign of carrier conducts, the coefficient depends on how the relaxation time changes with energy, and not on its length. The second set of values has scattering in proportion to the density of states, which in doped crystals missed measurements by more, nearly always falling short, and sometimes had the wrong sign.", "The highest power factor is sought among the dopings of 10¹⁷ to 10²¹ per cm³ that give the coefficient the carriers' own sign, and leave the Fermi level within 0.5 eV of the gap.", "Doping only moves the Fermi level in the static crystal's bands, which is crude at 10²¹ per cm³. Phonon drag and polarons are left out, and whether the crystal can be so doped or so heated isn't calculated.", "The remaining notes are on the crystal's structure and ground state.", "Ho is calculated as trivalent, with its 4f electrons held in the core, so their moment and levels are left out. Its PAW file is pslibrary's, regenerated with an added f projector that was set by agreement with VASP.", "The gap in r²SCAN+rVV10 is usually too narrow, but the 4f levels that are left out, above all Pr's and Tb's, can really lie inside a wide gap, and make the real one narrower still."], "caution": "Some of these results are doubtful; see the notes after them.", "values": {"net_doping_per_cm3": [1e+18, 1e+19, 1e+20, 1e+21], "seebeck_coefficient_microvolt_per_K": {"300 K": [-520, -323, -144, -38], "600 K": [-611, -413, -222, -76], "900 K": [-666, -468, -274, -110]}, "seebeck_coefficient_with_scattering_by_density_of_states_microvolt_per_K": {"300 K": [-469, -275, -106, -19], "600 K": [-560, -363, -175, -40], "900 K": [-612, -414, -221, -64]}, "seebeck_coefficient_by_axis_microvolt_per_K": {"a": {"300 K": [-521, -324, -144, -40], "600 K": [-613, -415, -224, -79], "900 K": [-670, -472, -278, -115]}, "c": {"300 K": [-517, -321, -141, -33], "600 K": [-605, -407, -216, -64], "900 K": [-654, -456, -261, -88]}}, "conductivity_over_relaxation_time_1e18_per_ohm_m_s": {"300 K": [0.06, 0.6, 5.9, 52], "600 K": [0.058, 0.58, 5.7, 51], "900 K": [0.055, 0.55, 5.5, 50]}, "conductivity_over_relaxation_time_by_axis_1e18_per_ohm_m_s": {"a": {"300 K": [0.068, 0.68, 6.7, 61], "600 K": [0.066, 0.66, 6.5, 60], "900 K": [0.064, 0.64, 6.3, 59]}, "c": {"300 K": [0.045, 0.45, 4.3, 34], "600 K": [0.042, 0.42, 4.1, 33], "900 K": [0.038, 0.38, 3.7, 31]}}, "fermi_level_above_the_conduction_band_bottom_eV": {"300 K": [-0.09, -0.03, 0.05, 0.27], "600 K": [-0.24, -0.12, 0.02, 0.26], "900 K": [-0.41, -0.23, -0.04, 0.25]}, "conductivity_mass_in_electron_masses": {"300 K": [0.47, 0.47, 0.48, 0.54], "600 K": [0.49, 0.49, 0.49, 0.55], "900 K": [0.51, 0.51, 0.52, 0.57]}, "seebeck_mass_in_electron_masses": {"300 K": [1.2, 1.2, 1.2, 1.3], "600 K": [1.2, 1.2, 1.2, 1.3], "900 K": [1.3, 1.3, 1.3, 1.3]}, "highest_power_factor_over_relaxation_time_1e10_W_per_m_K2_s": {"300 K": 12, "600 K": 33, "900 K": 61}, "doping_at_that_power_factor_per_cm3": {"300 K": 1e+20, "600 K": 3e+20, "900 K": 7e+20}, "seebeck_coefficient_at_that_power_factor_microvolt_per_K": {"300 K": -133, "600 K": -136, "900 K": -132}, "gap_of_these_bands_eV": 2.64}, "structure": {"cell": {"a": 4.085, "c": 20.578}, "sites": [["Na", "3a", 0, 0, 0], ["Ho", "3b", 0, 0, 0.5], ["Se", "6c", 0, 0, 0.2439]], "relaxed_in": "r²SCAN+rVV10", "starting_structure": "a calculated one from the Materials Project"}, "ground_state": {"method": "r²SCAN+rVV10", "program": "our DFT code", "energy_above_hull_meV_per_atom": 0, "magnetic_order_without_4f_moments": "none"}, "notes_on_the_results": {"notes": ["The bands are r²SCAN's, corrected by a fit to HSE06's own levels at 58 k-points. Near the edges the fit misses a point that is left out of it by about 1 meV, on average.", "The bands have a gap of 2.64 eV, against a gap of 2.23 eV in r²SCAN. The 4f electrons of Ho are held in the core. That leaves out their moments, which would scatter the carriers, and their levels, which may lie in the gap and trap them.", "Within 0.3 eV of their bottom, the conduction bands have minima at the zone-boundary point k = (0, 0.5, 1) (3 valleys). Here k is in the reciprocal axes of the conventional cell. Valleys with a barrier of under 15 meV between them count as one.", "These bands leave out spin–orbit coupling, which our DFT code can't give with the PAW files that we made to hold 4f in the core. It would change the coefficient wherever it splits or moves a band's edge. In VASP's r²SCAN, the bands have a gap of 2.08 eV with it, and a gap of 2.24 eV without."]}, "run_times": {"this_property": ["Our DFT code, r²SCAN single point, 2 runs (4 atoms): 7 s (108 k-points) and 10 s (400 k-points) on 4 vCPUs (AMD EPYC).", "Our DFT code, r²SCAN single point with band energies, 6 runs (4 atoms, 108 k-points): from 6 s (bands at 68 k-points) to 11 s (bands at 122 k-points) on 4 vCPUs (AMD EPYC), summing to 47 s.", "Gaussian-process model of a hybrid's correction to the bands, 3 runs: 1 to 2 s each on 4 vCPUs (Intel Xeon), summing to 4 s.", "Our DFT code, HSE06 single point with band energies, 2 runs (4 atoms, 50 k-points, light settings): 40 s (bands at 20 k-points) and 73 s (bands at 28 k-points) on 16 vCPUs (AMD EPYC).", "BoltzTraP2, band interpolation and Boltzmann transport (4 atoms, 4 bands, 271 irreducible k-points): 7 s on 4 vCPUs (Intel Xeon).", "BoltzTraP2, band interpolation and search for valleys (4 atoms, 4 bands, 271 irreducible k-points): 5 s on 4 vCPUs (Intel Xeon).", "Together these used 35 vCPU-minutes."]}}